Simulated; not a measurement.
{"series": "A molecule parts over two of the surface's atoms (the proton's relay: none; the surface: bare monoclinic WO₃(001); the atoms to which its halves are drawn: W and O)", "what_changes": "the etchant", "about": "These values are gathered from the members' own records, and the series may have further members that aren't given here. A pair of members is compared in the methods that have both. The methods disagree on it if two put it in opposite orders, each by more than any stated margin, and it's otherwise too close to tell if one is within that margin. Signs are counted likewise. A percentage is null where the mean size is within the margin. Agreement between methods doesn't show that they're right.", "quantities": [{"quantity": "the barrier from the lowest earlier minimum on the surface to the saddle, in eV", "methods_and_checks": ["Plane-wave PAW DFT on slabs in the DFT code, with no zero-point terms. A learned potential proposed the structures, r²SCAN+rVV10 converged them, and any other method is a single point on those. This sort of step hasn't been checked against measurements. Where 17 saddles from the same search were set against experiments, mostly for small molecules on silicon and metals, r²SCAN+rVV10's energy from the gas was off by 0.38 eV on average (70% of their mean size), and too low in 16. RPBE has no dispersion term, so can put a state that dispersion binds, as it does a large adsorbed molecule, far too high. The methods' agreement is therefore also counted without it."], "members": [{"member": "HBr", "note": "No saddle was found, and the barrier is unknown."}, {"member": "HCl", "note": "Its own record lists a doubt.", "r²SCAN+rVV10": 0.02, "HSE06-D3(BJ)": 0.22, "rev-vdW-DF2": 0.04, "RPBE": 0.15, "ωB97M-V": 0.15}, {"member": "HF", "note": "Its own record lists a doubt.", "r²SCAN+rVV10": 0.07, "HSE06-D3(BJ)": 0.25, "rev-vdW-DF2": 0.08, "RPBE": 0.23, "ωB97M-V": 0.17}], "agreement": {"margin": 0.03, "all methods but RPBE": {"on_each_member's_sign": {"agree": 1, "disagree": 0, "too_close_to_tell": 1}, "on_each_pair's_order": {"agree": 0, "disagree": 0, "too_close_to_tell": 1}}, "all methods": {"on_each_member's_sign": {"agree": 1, "disagree": 0, "too_close_to_tell": 1}, "on_each_pair's_order": {"agree": 0, "disagree": 0, "too_close_to_tell": 1}}, "HSE06-D3(BJ) against r²SCAN+rVV10": {"on_each_member's_sign": {"agree": 1, "disagree": 0, "too_close_to_tell": 1}, "on_each_pair's_order": {"agree": 0, "disagree": 0, "too_close_to_tell": 1}, "mean_difference": 0.19, "mean_absolute_difference_as_percent_of_the_mean_size": 422.2, "mean_absolute_difference_in_changes_between_members_as_percent_of_their_mean_size": 40.0}, "rev-vdW-DF2 against r²SCAN+rVV10": {"on_each_member's_sign": {"agree": 1, "disagree": 0, "too_close_to_tell": 1}, "on_each_pair's_order": {"agree": 1, "disagree": 0}, "mean_difference": 0.015, "mean_absolute_difference_as_percent_of_the_mean_size": 33.3, "mean_absolute_difference_in_changes_between_members_as_percent_of_their_mean_size": 20.0}, "ωB97M-V against r²SCAN+rVV10": {"on_each_member's_sign": {"agree": 1, "disagree": 0, "too_close_to_tell": 1}, "on_each_pair's_order": {"agree": 0, "disagree": 0, "too_close_to_tell": 1}, "mean_difference": 0.115, "mean_absolute_difference_as_percent_of_the_mean_size": 255.6, "mean_absolute_difference_in_changes_between_members_as_percent_of_their_mean_size": 60.0}, "RPBE against r²SCAN+rVV10": {"on_each_member's_sign": {"agree": 1, "disagree": 0, "too_close_to_tell": 1}, "on_each_pair's_order": {"agree": 1, "disagree": 0}, "mean_difference": 0.145, "mean_absolute_difference_as_percent_of_the_mean_size": 322.2, "mean_absolute_difference_in_changes_between_members_as_percent_of_their_mean_size": 60.0}}}, {"quantity": "the largest rise on the whole way from the reactants to the products, any desorption included, in eV", "methods_and_checks": ["Plane-wave PAW DFT on slabs in the DFT code, with no zero-point terms. A learned potential proposed the structures, r²SCAN+rVV10 converged them, and any other method is a single point on those. This sort of step hasn't been checked against measurements. Where 17 saddles from the same search were set against experiments, mostly for small molecules on silicon and metals, r²SCAN+rVV10's energy from the gas was off by 0.38 eV on average (70% of their mean size), and too low in 16. RPBE has no dispersion term, so can put a state that dispersion binds, as it does a large adsorbed molecule, far too high. The methods' agreement is therefore also counted without it."], "members": [{"member": "HBr", "note": "No saddle was found, and the barrier is unknown."}, {"member": "HCl", "note": "Its own record lists a doubt.", "r²SCAN+rVV10": 0.02, "HSE06-D3(BJ)": 0.24, "rev-vdW-DF2": 0.04, "RPBE": 0.28, "ωB97M-V": 0.15}, {"member": "HF", "note": "Its own record lists a doubt.", "r²SCAN+rVV10": 0.07, "HSE06-D3(BJ)": 0.25, "rev-vdW-DF2": 0.08, "RPBE": 0.26, "ωB97M-V": 0.17}], "agreement": {"margin": 0.03, "all methods but RPBE": {"on_each_member's_sign": {"agree": 1, "disagree": 0, "too_close_to_tell": 1}, "on_each_pair's_order": {"agree": 0, "disagree": 0, "too_close_to_tell": 1}}, "all methods": {"on_each_member's_sign": {"agree": 1, "disagree": 0, "too_close_to_tell": 1}, "on_each_pair's_order": {"agree": 0, "disagree": 0, "too_close_to_tell": 1}}, "HSE06-D3(BJ) against r²SCAN+rVV10": {"on_each_member's_sign": {"agree": 1, "disagree": 0, "too_close_to_tell": 1}, "on_each_pair's_order": {"agree": 0, "disagree": 0, "too_close_to_tell": 1}, "mean_difference": 0.2, "mean_absolute_difference_as_percent_of_the_mean_size": 444.4, "mean_absolute_difference_in_changes_between_members_as_percent_of_their_mean_size": 80.0}, "rev-vdW-DF2 against r²SCAN+rVV10": {"on_each_member's_sign": {"agree": 1, "disagree": 0, "too_close_to_tell": 1}, "on_each_pair's_order": {"agree": 1, "disagree": 0}, "mean_difference": 0.015, "mean_absolute_difference_as_percent_of_the_mean_size": 33.3, "mean_absolute_difference_in_changes_between_members_as_percent_of_their_mean_size": 20.0}, "ωB97M-V against r²SCAN+rVV10": {"on_each_member's_sign": {"agree": 1, "disagree": 0, "too_close_to_tell": 1}, "on_each_pair's_order": {"agree": 0, "disagree": 0, "too_close_to_tell": 1}, "mean_difference": 0.115, "mean_absolute_difference_as_percent_of_the_mean_size": 255.6, "mean_absolute_difference_in_changes_between_members_as_percent_of_their_mean_size": 60.0}, "RPBE against r²SCAN+rVV10": {"on_each_member's_sign": {"agree": 1, "disagree": 0, "too_close_to_tell": 1}, "on_each_pair's_order": {"agree": 0, "disagree": 0, "too_close_to_tell": 1}, "mean_difference": 0.225, "mean_absolute_difference_as_percent_of_the_mean_size": 500.0, "mean_absolute_difference_in_changes_between_members_as_percent_of_their_mean_size": 140.0}}}, {"quantity": "the saddle's energy from the gas, in eV", "methods_and_checks": ["Plane-wave PAW DFT on slabs in the DFT code, with no zero-point terms. A learned potential proposed the structures, r²SCAN+rVV10 converged them, and any other method is a single point on those. This sort of step hasn't been checked against measurements. Where 17 saddles from the same search were set against experiments, mostly for small molecules on silicon and metals, r²SCAN+rVV10's energy from the gas was off by 0.38 eV on average (70% of their mean size), and too low in 16. RPBE has no dispersion term, so can put a state that dispersion binds, as it does a large adsorbed molecule, far too high. The methods' agreement is therefore also counted without it."], "members": [{"member": "HBr", "note": "No saddle was found, and the barrier is unknown."}, {"member": "HCl", "note": "Its own record lists a doubt.", "r²SCAN+rVV10": -0.63, "HSE06-D3(BJ)": -0.36, "rev-vdW-DF2": -0.5, "RPBE": 0.21, "ωB97M-V": -0.38}, {"member": "HF", "note": "Its own record lists a doubt.", "r²SCAN+rVV10": -0.79, "HSE06-D3(BJ)": -0.29, "rev-vdW-DF2": -0.61, "RPBE": 0.1, "ωB97M-V": -0.56}], "agreement": {"margin": 0.03, "all methods but RPBE": {"on_each_member's_sign": {"agree": 2, "disagree": 0}, "on_each_pair's_order": {"agree": 0, "disagree": 1}}, "all methods": {"on_each_member's_sign": {"agree": 0, "disagree": 2}, "on_each_pair's_order": {"agree": 0, "disagree": 1}}, "HSE06-D3(BJ) against r²SCAN+rVV10": {"on_each_member's_sign": {"agree": 2, "disagree": 0}, "on_each_pair's_order": {"agree": 0, "disagree": 1}, "mean_difference": 0.385, "mean_absolute_difference_as_percent_of_the_mean_size": 54.2, "mean_absolute_difference_in_changes_between_members_as_percent_of_their_mean_size": 143.7}, "rev-vdW-DF2 against r²SCAN+rVV10": {"on_each_member's_sign": {"agree": 2, "disagree": 0}, "on_each_pair's_order": {"agree": 1, "disagree": 0}, "mean_difference": 0.155, "mean_absolute_difference_as_percent_of_the_mean_size": 21.8, "mean_absolute_difference_in_changes_between_members_as_percent_of_their_mean_size": 31.3}, "ωB97M-V against r²SCAN+rVV10": {"on_each_member's_sign": {"agree": 2, "disagree": 0}, "on_each_pair's_order": {"agree": 1, "disagree": 0}, "mean_difference": 0.24, "mean_absolute_difference_as_percent_of_the_mean_size": 33.8, "mean_absolute_difference_in_changes_between_members_as_percent_of_their_mean_size": 12.5}, "RPBE against r²SCAN+rVV10": {"on_each_member's_sign": {"agree": 0, "disagree": 2}, "on_each_pair's_order": {"agree": 1, "disagree": 0}, "mean_difference": 0.865, "mean_absolute_difference_as_percent_of_the_mean_size": 121.8, "mean_absolute_difference_in_changes_between_members_as_percent_of_their_mean_size": 31.3}}}, {"quantity": "the adsorption energy, in eV", "methods_and_checks": ["Plane-wave PAW DFT on slabs in the DFT code, with no zero-point terms. A learned potential proposed the structures, r²SCAN+rVV10 converged them, and any other method is a single point on those. This sort of step hasn't been checked against measurements. Where 17 saddles from the same search were set against experiments, mostly for small molecules on silicon and metals, r²SCAN+rVV10's energy from the gas was off by 0.38 eV on average (70% of their mean size), and too low in 16. RPBE has no dispersion term, so can put a state that dispersion binds, as it does a large adsorbed molecule, far too high. The methods' agreement is therefore also counted without it."], "members": [{"member": "HBr", "note": "Its own record lists a doubt.", "r²SCAN+rVV10": -0.63, "HSE06-D3(BJ)": -0.53, "rev-vdW-DF2": -0.52, "RPBE": 0.15}, {"member": "HCl", "note": "Its own record lists a doubt.", "r²SCAN+rVV10": -0.65, "HSE06-D3(BJ)": -0.58, "rev-vdW-DF2": -0.54, "RPBE": 0.07, "ωB97M-V": -0.54}, {"member": "HF", "note": "Its own record lists a doubt.", "r²SCAN+rVV10": -0.86, "HSE06-D3(BJ)": -0.55, "rev-vdW-DF2": -0.69, "RPBE": -0.13, "ωB97M-V": -0.73}], "agreement": {"margin": 0.03, "all methods but RPBE": {"on_each_member's_sign": {"agree": 3, "disagree": 0}, "on_each_pair's_order": {"agree": 0, "disagree": 0, "too_close_to_tell": 3}}, "all methods": {"on_each_member's_sign": {"agree": 1, "disagree": 2}, "on_each_pair's_order": {"agree": 0, "disagree": 0, "too_close_to_tell": 3}}, "HSE06-D3(BJ) against r²SCAN+rVV10": {"on_each_member's_sign": {"agree": 3, "disagree": 0}, "on_each_pair's_order": {"agree": 0, "disagree": 0, "too_close_to_tell": 3}, "mean_difference": 0.16, "mean_absolute_difference_as_percent_of_the_mean_size": 22.4, "mean_absolute_difference_in_changes_between_members_as_percent_of_their_mean_size": 104.3}, "rev-vdW-DF2 against r²SCAN+rVV10": {"on_each_member's_sign": {"agree": 3, "disagree": 0}, "on_each_pair's_order": {"agree": 2, "disagree": 0, "too_close_to_tell": 1}, "mean_difference": 0.13, "mean_absolute_difference_as_percent_of_the_mean_size": 18.2, "mean_absolute_difference_in_changes_between_members_as_percent_of_their_mean_size": 26.1}, "ωB97M-V against r²SCAN+rVV10": {"on_each_member's_sign": {"agree": 2, "disagree": 0}, "on_each_pair's_order": {"agree": 1, "disagree": 0}, "mean_difference": 0.12, "mean_absolute_difference_as_percent_of_the_mean_size": 15.9, "mean_absolute_difference_in_changes_between_members_as_percent_of_their_mean_size": 9.5}, "RPBE against r²SCAN+rVV10": {"on_each_member's_sign": {"agree": 1, "disagree": 2}, "on_each_pair's_order": {"agree": 2, "disagree": 0, "too_close_to_tell": 1}, "mean_difference": 0.743, "mean_absolute_difference_as_percent_of_the_mean_size": 104.2, "mean_absolute_difference_in_changes_between_members_as_percent_of_their_mean_size": 26.1}}}, {"quantity": "the reaction energy, in eV", "methods_and_checks": ["Plane-wave PAW DFT on slabs in the DFT code, with no zero-point terms. A learned potential proposed the structures, r²SCAN+rVV10 converged them, and any other method is a single point on those. This sort of step hasn't been checked against measurements. Where 17 saddles from the same search were set against experiments, mostly for small molecules on silicon and metals, r²SCAN+rVV10's energy from the gas was off by 0.38 eV on average (70% of their mean size), and too low in 16. RPBE has no dispersion term, so can put a state that dispersion binds, as it does a large adsorbed molecule, far too high. The methods' agreement is therefore also counted without it."], "members": [{"member": "HBr", "note": "Its own record lists a doubt. Its path ends as Br (on 1 W) + H (on 1 O).", "r²SCAN+rVV10": -0.74, "HSE06-D3(BJ)": -0.45, "rev-vdW-DF2": -0.58, "RPBE": 0.23}, {"member": "HCl", "note": "Its own record lists a doubt. Its path ends as Cl (on 1 W) + H (on 1 O).", "r²SCAN+rVV10": -0.68, "HSE06-D3(BJ)": -0.34, "rev-vdW-DF2": -0.52, "RPBE": 0.28, "ωB97M-V": -0.42}, {"member": "HF", "note": "Its own record lists a doubt. Its path ends as F (on 1 W) + H (on 1 O).", "r²SCAN+rVV10": -0.8, "HSE06-D3(BJ)": -0.31, "rev-vdW-DF2": -0.62, "RPBE": 0.13, "ωB97M-V": -0.6}], "agreement": {"margin": 0.03, "all methods but RPBE": {"on_each_member's_sign": {"agree": 3, "disagree": 0}, "on_each_pair's_order": {"agree": 1, "disagree": 1, "too_close_to_tell": 1}}, "all methods": {"on_each_member's_sign": {"agree": 0, "disagree": 3}, "on_each_pair's_order": {"agree": 1, "disagree": 1, "too_close_to_tell": 1}}, "HSE06-D3(BJ) against r²SCAN+rVV10": {"on_each_member's_sign": {"agree": 3, "disagree": 0}, "on_each_pair's_order": {"agree": 1, "disagree": 1, "too_close_to_tell": 1}, "mean_difference": 0.373, "mean_absolute_difference_as_percent_of_the_mean_size": 50.5, "mean_absolute_difference_in_changes_between_members_as_percent_of_their_mean_size": 166.7}, "rev-vdW-DF2 against r²SCAN+rVV10": {"on_each_member's_sign": {"agree": 3, "disagree": 0}, "on_each_pair's_order": {"agree": 3, "disagree": 0}, "mean_difference": 0.167, "mean_absolute_difference_as_percent_of_the_mean_size": 22.5, "mean_absolute_difference_in_changes_between_members_as_percent_of_their_mean_size": 16.7}, "ωB97M-V against r²SCAN+rVV10": {"on_each_member's_sign": {"agree": 2, "disagree": 0}, "on_each_pair's_order": {"agree": 1, "disagree": 0}, "mean_difference": 0.23, "mean_absolute_difference_as_percent_of_the_mean_size": 31.1, "mean_absolute_difference_in_changes_between_members_as_percent_of_their_mean_size": 50.0}, "RPBE against r²SCAN+rVV10": {"on_each_member's_sign": {"agree": 0, "disagree": 3}, "on_each_pair's_order": {"agree": 3, "disagree": 0}, "mean_difference": 0.953, "mean_absolute_difference_as_percent_of_the_mean_size": 128.8, "mean_absolute_difference_in_changes_between_members_as_percent_of_their_mean_size": 33.3}}}]}